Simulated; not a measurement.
{"formula": "Y2InN", "space_group": "Cmcm", "property": "electric field gradients and quadrupole couplings", "method": {"name": "r²SCAN", "program": "dft", "known_error": "In our tests on 74 crystals, none a known magnet or with a U, 83 quadrupole couplings lay typically 10% from the measured ones, but small ones can be far off, and in four salts with nearly degenerate d orbitals Fe's Mössbauer splittings were mostly 1.6 to 3 times too large."}, "notes": ["The gradients are for atoms at rest. Vzz is the tensor's principal value of largest size. A coupling is the size of eQVzz/h, for the isotope's tabulated quadrupole moment Q (Stone, IAEA, INDC(NDS)-0833, 2021). A site's number counts its element's sites in the structure's order.", "Spin–orbit coupling is left out, which can move the gradients at and beside In. In our tests it moved some heavy elements' by next to nothing, and Bi's in Bi₂Se₃ by over half.", "The gradients are those of the magnetic state, whose order, uneven filling of the orbitals or slight distortion can give a site a gradient or an asymmetry that the structure's symmetry forbids. Where it makes a site's atoms differ, the largest is given. An NQR line leaves out the hyperfine field of that order, which would split it.", "The remaining notes are on the crystal's structure and ground state.", "r²SCAN can give a metal moments that are too large, or that the real one lacks, and can choose the wrong order."], "caution": "Some of these results are doubtful; see the notes after them.", "structure": {"cell": {"a": 3.535, "b": 19.253, "c": 4.822}, "sites": [["Y", "4c", 0, 0.114, 0.25], ["Y", "4c", 0, 0.288, 0.25], ["In", "4c", 0, 0.4573, 0.25], ["N", "4c", 0, 0.7007, 0.25]], "relaxed_in": "r²SCAN", "starting_structure": "a calculated one from the Alexandria database"}, "values": {"sites": {"Y1": {"Vzz_1e21_V_per_m2": 7.59, "asymmetry": 0.7}, "Y2": {"Vzz_1e21_V_per_m2": -7.46, "asymmetry": 0.04}, "In": {"Vzz_1e21_V_per_m2": 9.87, "asymmetry": 0.37, "Vzz_axis": "along a", "isotope": "115In", "quadrupole_coupling_size_MHz": 184, "highest_NQR_line_MHz": 30.4}, "N": {"Vzz_1e21_V_per_m2": -0.97, "asymmetry": 0.12, "isotope": "14N", "quadrupole_coupling_size_MHz": 0.477, "highest_NQR_line_MHz": 0.372}}}, "ground_state": {"method": "r²SCAN", "program": "dft", "energy_above_hull_meV_per_atom": 76, "magnetic_order": "ferromagnetic", "kind_of_order_is_decided_in_this_method": false}, "notes_on_the_results": {"notes": ["By Löwdin's projections, In's p orbital along the axis of Vzz holds 0.71 electrons, and the two across it 0.82 each on average. These counts move charge from anions to cations, so they compare only between sites with like neighbours, and to about 0.03 electron. In our tests an imbalance of under 0.2 electron followed the gradient poorly.", "At Y1, Y2 and N, a coarser mesh of k-points may change the gradient by up to a quarter, or by 0.04 × 10²¹ V/m² where it is small.", "The remaining notes are on the crystal's structure and ground state.", "The magnetic order is undecided, since a rougher run with opposed spins, which are slight within the atomic spheres, ended near or below parallel spins and wasn't followed up."]}, "run_times": {"this_property": ["r²SCAN single point with electric field gradients, 2 runs (8 atoms, spin-polarised): 34 s (1,120 k-points) and 72 s (2,500 k-points) on 16 vCPUs (AMD EPYC).", "r²SCAN single point (8 atoms, 560 k-points, spin-polarised): 29 s on 16 vCPUs (AMD EPYC).", "Together these used 36 vCPU-minutes."]}}